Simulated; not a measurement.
{"formula": "Na3Pb2US6", "space_group": "C2/m", "property": "electric field gradients and quadrupole couplings", "method": {"name": "r²SCAN", "program": "dft", "known_error": "In our tests on 74 crystals, none a known magnet or with a U, 83 quadrupole couplings lay typically 10% from the measured ones, but small ones can be far off, and in four salts with nearly degenerate d orbitals Fe's Mössbauer splittings were mostly 1.6 to 3 times too large."}, "notes": ["The gradients are for atoms at rest. Vzz is the tensor's principal value of largest size. A coupling is the size of eQVzz/h, for the isotope's tabulated quadrupole moment Q (Stone, IAEA, INDC(NDS)-0833, 2021). A site's number counts its element's sites in the structure's order.", "Spin–orbit coupling is left out, which can move the gradients at and beside Pb and U. In our tests it moved some heavy elements' by next to nothing, and Bi's in Bi₂Se₃ by over half.", "We haven't compared a gradient at Pb with measurement, so the known error doesn't cover it.", "The gradients are those of the magnetic state, whose order, uneven filling of the orbitals or slight distortion can give a site a gradient or an asymmetry that the structure's symmetry forbids. Where it makes a site's atoms differ, the largest is given. An NQR line leaves out the hyperfine field of that order, which would split it.", "The remaining notes are on the crystal's structure and ground state.", "A partly filled 5f shell has several states in r²SCAN, and a calculation can end in one that is up to 0.1 eV per atom above the lowest, with another gap and another ranking of the magnetic orders.", "The ground state's moments on uranium are the spins alone, without the orbital moments that spin–orbit coupling brings. The real moments on uranium, and their order, may be quite different, or they may vanish.", "r²SCAN puts the filled 5f levels of uranium too high and the empty ones too low, so the real gap may be much wider than r²SCAN's.", "With spin–orbit coupling a gap in r²SCAN is usually too narrow, so it needn't be nearer the real one than the gap without.", "r²SCAN can choose the wrong magnetic order, or give one to a crystal that really has none."], "caution": "Some of these results are doubtful; see the notes after them.", "values": {"sites": {"Na1": {"Vzz_1e21_V_per_m2": 0.95, "asymmetry": 0.51, "Vzz_axis": "towards a neighbouring S", "isotope": "23Na", "quadrupole_coupling_size_MHz": 2.4, "highest_NQR_line_MHz": 1.25}, "Na2": {"Vzz_1e21_V_per_m2": -0.44, "asymmetry": 0.46, "Vzz_axis": "towards a neighbouring S", "isotope": "23Na", "quadrupole_coupling_size_MHz": 1.11, "highest_NQR_line_MHz": 0.576}, "Pb": {"Vzz_1e21_V_per_m2": 1.75, "asymmetry": 0.64}, "U": {"Vzz_1e21_V_per_m2": null}, "S1": {"Vzz_1e21_V_per_m2": -2.76, "asymmetry": 0.04, "isotope": "33S", "quadrupole_coupling_size_MHz": 4.64, "highest_NQR_line_MHz": 2.32}, "S2": {"Vzz_1e21_V_per_m2": -2.21, "asymmetry": 0.18, "isotope": "33S", "quadrupole_coupling_size_MHz": 3.71, "highest_NQR_line_MHz": 1.86}}}, "structure": {"cell": {"a": 7.187, "b": 12.453, "c": 6.976, "beta": 110.39}, "sites": [["Na", "2a", 0, 0, 0], ["Na", "4g", 0, 0.3295, 0], ["Pb", "4h", 0, 0.1661, 0.5], ["U", "2d", 0, 0.5, 0.5], ["S", "4i", 0.2771, 0, 0.7298], ["S", "8j", 0.2298, 0.3491, 0.7359]], "relaxed_in": "r²SCAN", "starting_structure": "a calculated one from the Alexandria database"}, "ground_state": {"method": "r²SCAN", "program": "dft", "energy_above_hull_meV_per_atom": 0, "magnetic_order": "antiferromagnetic"}, "notes_on_the_results": {"notes": ["In 10²¹ V/m², Vzz comes out as −4.59 (asymmetry 0.87) at U. That isn't given as a value, since the f shell may be partly filled, and this calculation can't be relied on for which of its orbitals are filled.", "Where the asymmetry is near 1, Vzz's sign and axis say little."]}, "run_times": {"this_property": ["r²SCAN single point with electric field gradients (24 atoms, 80 k-points, spin-polarised): 47 s on 16 vCPUs (Intel Xeon)."]}}